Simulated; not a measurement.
{"formula": "MgAlO(PO4)", "space_group": "P2_1/c", "property": "relaxed structure and formation energy", "method": {"name": "r²SCAN", "program": "dft", "known_error": "On oxides and halides in our tests, it missed measured formation enthalpies by 0.07 eV per atom and volumes by 1% on average. Its competing phases and elements may have used any of our builds. Put on one zero, their energies agreed within 0.13 meV per atom in nine of ten, but about one magnetic run in fifty ended in another state."}, "notes": ["A learned potential took the relaxation's first steps, and DFT finished it. No distortion of lower symmetry was looked for, except any that an order of spins or orbitals brings, so the crystal may be unstable against one.", "The hull is built from a list of measured and predicted phases of these elements, in the same method. Most of those were relaxed by a learned potential and then loosely by DFT, which in a few left the potential's cell as it was.", "A label such as O1 counts that element's sites, in the structure's order.", "The formation energy is relative to hcp Mg, fcc Al, black P (measured enthalpies usually start from red P or else from white P, which lies higher) and O₂ molecules.", "The gap in r²SCAN is typically 20 to 30% too narrow, by our tests."], "structure": {"cell": {"a": 7.125, "b": 10.326, "c": 5.262, "beta": 90.31}, "sites": [["Mg", "4e", 0.0204, 0.1426, 0.0928], ["Al", "4e", 0.3597, 0.1705, 0.6758], ["P", "4e", 0.2208, 0.5936, 0.913], ["O", "4e", 0.0896, 0.685, 0.0598], ["O", "4e", 0.1164, 0.5397, 0.6797], ["O", "4e", 0.2712, 0.2099, 0.9727], ["O", "4e", 0.2781, 0.0166, 0.5916], ["O", "4e", 0.3957, 0.6672, 0.828]], "relaxed_in": "r²SCAN", "before_relaxation": {"source": "a calculated one from the Materials Project", "space_group": "P2_1/c", "cell": {"a": 7.102, "b": 10.292, "c": 5.249, "beta": 90.34}, "sites": [["Mg", "4e", 0.0205, 0.143, 0.0921], ["Al", "4e", 0.3595, 0.1704, 0.6757], ["P", "4e", 0.2207, 0.5936, 0.9129], ["O", "4e", 0.0897, 0.6849, 0.0597], ["O", "4e", 0.1165, 0.5397, 0.6797], ["O", "4e", 0.271, 0.2101, 0.9722], ["O", "4e", 0.2775, 0.0168, 0.5909], ["O", "4e", 0.3959, 0.6668, 0.8288]]}}, "values": {"formation_energy_eV_per_atom": -2.949, "energy_above_hull_meV_per_atom": 2, "cohesive_energy_eV_per_atom": 5.81, "band_gap_eV": 5.82, "gap_is_direct": false, "least_direct_gap_eV": 5.87, "density_g_per_cm3": 2.78, "volume_Å3_per_atom": 12.1, "magnetic_order": "none", "dimensions_of_bonding": 3, "is_polar": false, "nearest_neighbours_Å": {"P–O": 1.53, "Al–O": 1.74, "Mg–O": 2.02}, "neighbours": {"Mg": "5 O at 2.02 to 2.10 Å [MgO₅ trigonal bipyramid]", "Al": "4 O (2 at 1.74 and 2 at 1.75 Å) [AlO₄ tetrahedron, angles 105 to 113°]", "P": "4 O (2 at 1.53 and 2 at 1.54 Å)", "O1 and O2": "1 P at 1.54 Å and 2 Mg at 2.03 to 2.10 Å", "O3": "2 Al at 1.74 and 1.75 Å (126° apart) and 1 Mg at 2.02 Å", "O4 and O5": "1 P at 1.53 Å and 1 Al at 1.74 to 1.75 Å (P–O–Al 146 to 157°)"}, "shortest_distances_of_other_pairs_Å": {"Al–Al": 3.1, "Mg–Mg": 3.12, "Mg–Al": 3.12}, "lowest_mixture_of_other_formulas": [{"formula": "Mg3(PO4)2", "space_group": "P2_1/c", "share_of_atoms": 0.542, "formation_energy_eV_per_atom": -2.855, "structure_is_from": "the Materials Project"}, {"formula": "AlPO4", "space_group": "P3_221", "share_of_atoms": 0.25, "formation_energy_eV_per_atom": -2.86, "structure_is_from": "the Materials Project"}, {"formula": "Al2O3", "space_group": "R-3c", "share_of_atoms": 0.208, "formation_energy_eV_per_atom": -3.308, "structure_is_from": "the Materials Project"}], "energy_above_that_mixture_meV_per_atom": 2}, "measured": ["Measured on MgAlPO5 (α, monoclinic): density 2.71 g/cm³ (calculated from X-ray cell).", "Measured on MgAlPO5 (α, monoclinic): density 2.708 g/cm³ (298 K, calculated from X-ray cell).", "Measured on MgAlPO5 (phase not stated): formation enthalpy -2394 kJ/mol.", "Measured on MgAlPO5 (phase not stated): formation enthalpy -2405 kJ/mol."], "notes_on_the_results": {"notes": ["Through its 5 O, Mg shares an edge with 1 Mg, and corners with 2 Mg (Mg–O–Mg 112°), 2 Al and 4 P. Through its 4 O, Al shares corners with 2 Mg, 2 Al (Al–O–Al 126°) and 2 P. Through its 4 O, P shares corners with 4 Mg and 2 Al.", "Another structure of this formula, one from the Materials Project in space group P2_1/c too, lies 2 meV per atom below the crystal, which counts as a tie, and its volume is about 2% larger.", "No moments survive from a start with parallel spins.", "The band gap is indirect, from a point near k = (0.5, 0.28, 0) to Γ. The least direct gap lies at Γ. Here k is in the reciprocal axes of the conventional cell."]}, "run_times": {"relaxation_and_ground_state": ["The learned potential PET-MAD, first guess at the structure, which DFT may not use (32 atoms): 15 s on 4 vCPUs (Intel Xeon).", "r²SCAN single point, 2 runs (32 atoms): 10 s (108 k-points) and 11 s (36 k-points, spin-polarised) on 16 vCPUs (AMD EPYC).", "r²SCAN relaxation (32 atoms, 36 k-points, 5 steps): 11 s on 16 vCPUs (AMD EPYC).", "r²SCAN single point with band energies, 2 runs (32 atoms, 36 k-points): 8 s (bands at 14 k-points) and 16 s (bands at 77 k-points) on 16 vCPUs (AMD EPYC).", "Together these used 16 vCPU-minutes."]}}